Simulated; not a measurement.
{"formula": "Y2Rh4Ga3Ge", "space_group": "P-4m2", "property": "electric field gradients and quadrupole couplings", "method": {"name": "r²SCAN", "program": "dft", "known_error": "In our tests on 74 crystals, 83 quadrupole couplings of various elements lay typically 10% from the measured ones, and within 25% four times in five, though small ones can be far off."}, "notes": ["The gradients are for atoms at rest. Vzz is the tensor's principal value of largest size. A coupling is the size of eQVzz/h, for the isotope's tabulated quadrupole moment Q (Stone, IAEA, INDC(NDS)-0833, 2021). A site's number counts its element's sites in the structure's order."], "caution": "Some of these results are doubtful; see the notes after them.", "values": {"sites": {"Y": {"Vzz_1e21_V_per_m2": -0.34, "asymmetry": 0.29}, "Rh1": {"Vzz_1e21_V_per_m2": 8.14, "asymmetry": 0.0}, "Rh2": {"Vzz_1e21_V_per_m2": 8.75, "asymmetry": 0.0}, "Rh3": {"Vzz_1e21_V_per_m2": 2.25, "asymmetry": 0.19}, "Ga1": {"Vzz_1e21_V_per_m2": -1.05, "asymmetry": 0.0, "Vzz_axis": "along c", "isotope": "69Ga", "quadrupole_coupling_size_MHz": 4.34, "highest_NQR_line_MHz": 2.17}, "Ga2": {"Vzz_1e21_V_per_m2": -3.2, "asymmetry": 0.07, "Vzz_axis": "along c (towards a neighbouring Rh)", "isotope": "69Ga", "quadrupole_coupling_size_MHz": 13.2, "highest_NQR_line_MHz": 6.62}, "Ge": {"Vzz_1e21_V_per_m2": -1.63, "asymmetry": 0.0, "isotope": "73Ge", "quadrupole_coupling_size_MHz": 7.73, "highest_NQR_line_MHz": 1.29}}}, "structure": {"cell": {"a": 4.283, "c": 9.662}, "sites": [["Y", "2g", 0, 0.5, 0.2397], ["Rh", "1a", 0, 0, 0], ["Rh", "1b", 0.5, 0.5, 0], ["Rh", "2g", 0, 0.5, 0.6239], ["Ga", "1c", 0.5, 0.5, 0.5], ["Ga", "2g", 0, 0.5, 0.8738], ["Ge", "1d", 0, 0, 0.5]], "relaxed_in": "r²SCAN", "starting_structure": "a calculated one from the Alexandria database"}, "ground_state": {"method": "r²SCAN", "program": "dft", "energy_above_hull_meV_per_atom": 45, "magnetic_order": "none"}, "notes_on_the_results": {"notes": ["By Löwdin's projections, Ga1's p orbital along the axis of Vzz holds 0.81 electrons, and the two across it 0.70 each on average; Ga2's p orbital along the axis of Vzz holds 0.82 electrons, and the two across it 0.78 each on average. These counts move charge from anions to cations, so they compare only between sites with like neighbours, and to about 0.03 electron. In our tests an imbalance of under 0.2 electron followed the gradient poorly.", "At Y, Rh1, Rh2, Rh3 and Ge, a coarser mesh of k-points may change the gradient by up to a quarter, or by 0.04 × 10²¹ V/m² where it is small."]}, "run_times": {"this_property": ["r²SCAN single point with electric field gradients, 2 runs (10 atoms): 24 s (1,152 k-points) and 40 s (2,250 k-points) on 16 vCPUs (Intel Xeon).", "r²SCAN single point (10 atoms, 486 k-points): 35 s on 4 vCPUs (AMD EPYC).", "Together these used 19 vCPU-minutes."]}}